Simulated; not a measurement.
{"formula": "LaYAlGe", "space_group": "Amm2", "property": "optical response and colour of a metal", "method": {"name": "r²SCAN", "program": "dft", "known_error": "In our tests on 21 metals, its reflectance near 633 nm missed the measured one by 4 percentage points in the median, but by 19 to 28 in copper, TiN and AuAl₂, and in an earlier test by 38 in VN."}, "notes": ["The spectrum is that of independent particles, without local fields or spin–orbit coupling. The free electrons' damping isn't calculated, but taken as 0.1 eV. The transitions between bands are smeared by 0.1 eV, and their lifetimes, which would smooth peaks and dips, are left out.", "A reflectance is a flat surface's at normal incidence, and the colour is that of its mirror reflection in daylight. They and ε are means over polarisations. The film is free-standing and has that mean ε, and the sunlight is AM1.5G. The sphere is far smaller than the wavelength, and a value for a range is a mean over photon energy.", "These are the figures of the magnetic order that is given, and can change much with that order. The plasma energy and colour can be far off if the moments are false. r²SCAN misplaces the f levels of La, so the transitions from or to them are unreliable.", "The lowest plasmon is taken as the first energy at which ε₁ rises through zero with an ε₂ under 2, or under 5 if that zero is sharp. The strongest peak of energy loss can lie far higher. Over 8 eV ε₁ often grazes zero, so the plasmon can be many eV wide, and another zero could have counted. Its energy hasn't been tested against measurement."], "caution": "The crystal's structure or ground state is in some doubt; see the notes after the results.", "structure": {"cell": {"a": 4.103, "b": 4.487, "c": 11.313}, "sites": [["La", "2a", 0, 0, 0], ["Y", "2b", 0.5, 0, 0.2817], ["Al", "2b", 0.5, 0, 0.5783], ["Ge", "2a", 0, 0, 0.7199]], "relaxed_in": "r²SCAN", "starting_structure": "a calculated one from the Alexandria database"}, "values": {"unscreened_plasma_energy_of_free_electrons_eV": 2.79, "least_unscreened_plasma_energy_over_polarisations_eV": 2.03, "polarisation_of_plasmon_and_onset": "along a", "lowest_plasmon_eV": 13.02, "interband_onset_eV": null, "reflectance_percent": {"450 nm": 47, "550 nm": 44, "633 nm": 45, "650 nm": 46}, "permittivity_at_633_nm": {"ε1": 6.0, "ε2": 16}, "interband_ε2": {"0.5 eV": 26, "0.75 eV": 19, "1 eV": 19, "1.25 eV": 17, "1.5 eV": 14, "2 eV": 15, "3 eV": 15, "5 eV": 8.9}, "colour_CIELAB": {"L*": 73, "a*": 1, "b*": -3, "C*": 3}, "sunlight_absorbed_by_an_opaque_piece_percent": 53, "daylight_through_a_10_nm_film_percent": 29, "width_of_hyperbolic_range_eV": 0.0, "absorption_of_a_small_sphere_in_water_um2_per_um3": {"400 to 700 nm": 13, "700 to 1350 nm": 5.7}, "mean_interband_ε2_from_800_to_2500_nm": 19}, "ground_state": {"method": "r²SCAN", "program": "dft", "energy_above_hull_meV_per_atom": 60, "magnetic_order": "ferromagnetic", "kind_of_order_is_decided_in_this_method": false}, "notes_on_the_results": {"notes": ["The free electrons' plasma energy is 2.79 eV (3.7 along a, 2.0 along b and 2.3 along c). The plasmon is given for light polarised along a, where the crystal conducts best. That polarisation's ε₁ first rises through zero at 0.82 eV, but with an ε₂ of 18 that is too damped to count as a plasmon. The lowest zero that is sharp, or has little loss, is the plasmon at 13.02 eV.", "For light polarised along a, the ε₂ of the transitions between bands is already over 1 at 0.3 eV, the lowest energy that is looked at, so no onset is given. A clear window, in which it stays under 1 just above the plasmon, is looked for only where the plasmon lies under 5 eV.", "At 633 nm, depending on the polarisation, it reflects 47% along a, 45% along b and 43% along c, a contrast of 4 points.", "The absorption of a small sphere of it in water has no strong, clear peak between 0.5 and 5 eV, but rises to 55 μm² per μm³ by 5 eV. The sphere's plasmon needs ε₁ near −3.5 and a small ε₂.", "From 3.37 eV to 4.46 eV, ε₁ is negative for one polarisation and positive for another, and that is the widest of several such stretches. But to count as hyperbolic it has to be larger in size than ε₂ in both, and no such range is 0.05 eV wide. Within that stretch it comes nearest at 3.76 eV, where ε is −2.6 + 8.8i along a, 2.3 + 9.9i along b and 0.65 + 10i along c.", "The remaining notes are on the crystal's structure and ground state.", "The magnetic order is undecided, since a rougher run with opposed spins, which are slight within the atomic spheres, ended near or below parallel spins and wasn't followed up. DFT often gives a metal weak moments that the real one lacks, so this one's may not be real."]}, "run_times": {"this_property": ["r²SCAN single point with independent-particle optics (4 atoms, 2,048 k-points, 68 bands, k·p interpolation between the k-points, spin-polarised): 1.9 min on 16 vCPUs (AMD EPYC)."]}}